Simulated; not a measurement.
{"series": "Quadrupole couplings: oxygen vacancies in amorphous In–Zn oxide (In:Zn = 1:2)", "what_changes": "the site", "about": "These values are gathered from the members' own records, and the series may have further members that aren't given here. A pair of members is compared in the methods that have both. The methods disagree on it if two put it in opposite orders, each by more than any stated margin, and it's otherwise too close to tell if one is within that margin. Signs are counted likewise. A percentage is null where the mean size is within the margin. Agreement between methods doesn't show that they're right.", "quantities": [{"quantity": "the size of ¹¹⁵In's C_Q at a metal with a share of the trapped electrons at charge 0, in MHz", "methods_and_checks": ["Plane-wave PAW DFT in VASP 6.6.1, with the potentials In_d, Ga_d_GW, Zn, O and H, at 450 eV, in a periodic amorphous cell of about 72 metal atoms, made self-consistent at the one k-point (¼, ¼, ¼). Each run begins with a rough one in PBEsol, which in a charged cell gives a BRMIX warning, as it starts from neutral atoms. Every run is a single point at a structure that r²SCAN relaxed in our DFT code, in a cell that a learned potential had quenched. A defect's structure is a minimum from a search about one site. It needn't be the lowest there, nor its charge the stable one. The cell has one defect for about 100 O, and a uniform background cancels any charge. Its O are matched to the perfect film's by the least movement, which also names any vacant site, and a distance from the defect is from the nearest of that site and its H. r²SCAN and LAK are meta-GGAs, and HSE06 is a screened hybrid. A quadrupole coupling, as NMR sees it, is C_Q = eQV_zz/h, where V_zz is the largest principal value in size of the electric field gradient at the nucleus, with the atoms at rest and no spin. η is that tensor's asymmetry, from 0 to 1, and near 1 the sign of C_Q means little. Q is 2.85783 for ²H, −25.58 for ¹⁷O, 772 for ¹¹⁵In, 107 for ⁷¹Ga and 122 for ⁶⁷Zn, in mb (Pyykkö, Mol. Phys. 116, 1328, 2018), the last good to 8%. The cores are frozen, so their polarisation is left out. The atoms described are any H, any hydroxyl's O, the nearest metal to any H on metal and, where electrons are trapped, the nearby metal or pair of metals whose spheres gain most s electrons in r²SCAN. Beside an H, those must also match the metals that hold the electrons in our DFT code. If that leaves no O or no metal, the most changed one is added, which is that within 4 Å whose 1s level the defect moves most, up or down. In, Ga and Zn count as bonded to O within 2.65, 2.35 and 2.5 Å, and to H within 2.45, 2.2 and 2.25, and H to O within 1.3. Against PySCF's r²SCAN with all electrons in 11 small molecules, the gradients at In, Ga and Zn were on average 10 to 12% too small with the usual potentials, and 2 to 4% with semicore ones, which free the next s and p shells. With either they were about 4% too small at O, and 3% too large at H. In four cells of amorphous InGaZnO₄, semicore potentials raised In's by 10%, Ga's by 9% and Zn's by 4%. No value here is corrected for that. In five defects' cells with the usual potentials, a cutoff of 600 eV or four k-points moved an element's in r²SCAN by under 1% on average. No larger cell was tried, and no second code has repeated a film. Against seven measured couplings of Zn, Ga and O in crystalline oxides and hydroxides, r²SCAN's median miss was 20%, which misses our bar of 15%, LAK's 20% and HSE06's 18%. r²SCAN's were 20 to 26% too small at three Ga, 43% at the one Zn, and up to 17% too large at three O. With semicore potentials, which we tried afterwards, its median miss was 18%. We found none at In or H, or in a film."], "members": [{"note": "Its form is shallow in r²SCAN, and may ionise in a larger cell.", "r²SCAN": 190.0, "LAK": 210.0, "HSE06": 213.0}, {"member": "cell 1, site 143, In 5 (5 O)", "note": "Its form is shallow in r²SCAN, and may ionise in a larger cell.", "r²SCAN": 189.0, "LAK": 193.0, "HSE06": 204.0}, {"note": "Its form is shallow in r²SCAN, and may ionise in a larger cell.", "r²SCAN": 158.0, "HSE06": 167.0}, {"note": "Its form is shallow in r²SCAN, and may ionise in a larger cell.", "r²SCAN": 48.0, "LAK": 61.0, "HSE06": 56.0}, {"member": "cell 1, site 98, In 0 (3 O)", "note": "Its form leaves a lasting rearrangement of the film."}, {"member": "cell 1, site 98, In 9 (4 O)", "note": "Its form leaves a lasting rearrangement of the film."}, {"note": "Its form relaxes to another structure in HSE06."}, {"note": "Its form leaves a lasting rearrangement of the film. Its form relaxes to another structure in HSE06."}, {"member": "cell 2, site 94, In 23 (3 O)", "r²SCAN": 314.0, "LAK": 329.0, "HSE06": 337.0}, {"member": "cell 2, site 96, In 18 (3 O)", "note": "Its form lies over another that a wider search found at its site.", "r²SCAN": 459.0, "LAK": 469.0, "HSE06": 485.0}, {"member": "cell 3, site 136, In 16 (5 O)", "note": "Its form is shallow in r²SCAN, and may ionise in a larger cell.", "LAK": 133.0}, {"member": "cell 3, site 136, In 20 (4 O)", "note": "Its form is shallow in r²SCAN, and may ionise in a larger cell.", "r²SCAN": 224.0, "LAK": 225.0, "HSE06": 239.0}, {"note": "Its form is shallow in r²SCAN, and may ionise in a larger cell.", "LAK": 129.0, "HSE06": 132.0}, {"r²SCAN": 189.0, "LAK": 203.0, "HSE06": 201.0}, {"member": "cell 4, site 88, In 3 (3 O)"}, {"member": "cell 5, site 74, In 5 (4 O)", "note": "Its form is shallow in r²SCAN, and may ionise in a larger cell.", "r²SCAN": 234.0, "LAK": 248.0, "HSE06": 254.0}, {"note": "Its form leaves a lasting rearrangement of the film."}, {"member": "cell 6, site 135, In 1 (4 O)", "r²SCAN": 323.0, "LAK": 322.0, "HSE06": 348.0}, {"note": "Its form leaves a lasting rearrangement of the film."}]}, {"quantity": "the size of ¹¹⁵In's C_Q at the most changed metal within 4 Å at charge +2, in MHz", "methods_and_checks": ["Plane-wave PAW DFT in VASP 6.6.1, with the potentials In_d, Ga_d_GW, Zn, O and H, at 450 eV, in a periodic amorphous cell of about 72 metal atoms, made self-consistent at the one k-point (¼, ¼, ¼). Each run begins with a rough one in PBEsol, which in a charged cell gives a BRMIX warning, as it starts from neutral atoms. Every run is a single point at a structure that r²SCAN relaxed in our DFT code, in a cell that a learned potential had quenched. A defect's structure is a minimum from a search about one site. It needn't be the lowest there, nor its charge the stable one. The cell has one defect for about 100 O, and a uniform background cancels any charge. Its O are matched to the perfect film's by the least movement, which also names any vacant site, and a distance from the defect is from the nearest of that site and its H. r²SCAN and LAK are meta-GGAs, and HSE06 is a screened hybrid. A quadrupole coupling, as NMR sees it, is C_Q = eQV_zz/h, where V_zz is the largest principal value in size of the electric field gradient at the nucleus, with the atoms at rest and no spin. η is that tensor's asymmetry, from 0 to 1, and near 1 the sign of C_Q means little. Q is 2.85783 for ²H, −25.58 for ¹⁷O, 772 for ¹¹⁵In, 107 for ⁷¹Ga and 122 for ⁶⁷Zn, in mb (Pyykkö, Mol. Phys. 116, 1328, 2018), the last good to 8%. The cores are frozen, so their polarisation is left out. The atoms described are any H, any hydroxyl's O, the nearest metal to any H on metal and, where electrons are trapped, the nearby metal or pair of metals whose spheres gain most s electrons in r²SCAN. Beside an H, those must also match the metals that hold the electrons in our DFT code. If that leaves no O or no metal, the most changed one is added, which is that within 4 Å whose 1s level the defect moves most, up or down. In, Ga and Zn count as bonded to O within 2.65, 2.35 and 2.5 Å, and to H within 2.45, 2.2 and 2.25, and H to O within 1.3. Against PySCF's r²SCAN with all electrons in 11 small molecules, the gradients at In, Ga and Zn were on average 10 to 12% too small with the usual potentials, and 2 to 4% with semicore ones, which free the next s and p shells. With either they were about 4% too small at O, and 3% too large at H. In four cells of amorphous InGaZnO₄, semicore potentials raised In's by 10%, Ga's by 9% and Zn's by 4%. No value here is corrected for that. In five defects' cells with the usual potentials, a cutoff of 600 eV or four k-points moved an element's in r²SCAN by under 1% on average. No larger cell was tried, and no second code has repeated a film. Against seven measured couplings of Zn, Ga and O in crystalline oxides and hydroxides, r²SCAN's median miss was 20%, which misses our bar of 15%, LAK's 20% and HSE06's 18%. r²SCAN's were 20 to 26% too small at three Ga, 43% at the one Zn, and up to 17% too large at three O. With semicore potentials, which we tried afterwards, its median miss was 18%. We found none at In or H, or in a film."], "members": [{"r²SCAN": 229.0, "LAK": 227.0, "HSE06": 242.0}, {"r²SCAN": 232.0, "LAK": 230.0, "HSE06": 244.0}, {"member": "cell 1, site 98, In 0 (4 O)", "note": "Its form leaves a lasting rearrangement of the film.", "r²SCAN": 193.0, "LAK": 192.0, "HSE06": 206.0}, {"member": "cell 2, site 96, In 18 (4 O)", "note": "Its form relaxes to another structure in HSE06.", "r²SCAN": 351.0, "LAK": 346.0, "HSE06": 372.0}, {"member": "cell 3, site 80, In 23 (5 O)", "r²SCAN": 184.0, "LAK": 183.0, "HSE06": 194.0}, {"member": "cell 3, site 97, In 17 (5 O)", "note": "Its form leaves a lasting rearrangement of the film.", "r²SCAN": 309.0, "LAK": 307.0, "HSE06": 324.0}, {"note": "Its form lies over another that a wider search found at its site.", "r²SCAN": 315.0, "LAK": 311.0}, {"member": "cell 7, site 140, In 6 (5 O)", "note": "Its form leaves a lasting rearrangement of the film.", "r²SCAN": 147.0, "LAK": 145.0, "HSE06": 156.0}]}, {"quantity": "the size of ¹⁷O's C_Q at the most changed O within 4 Å at charge 0, in MHz", "methods_and_checks": ["Plane-wave PAW DFT in VASP 6.6.1, with the potentials In_d, Ga_d_GW, Zn, O and H, at 450 eV, in a periodic amorphous cell of about 72 metal atoms, made self-consistent at the one k-point (¼, ¼, ¼). Each run begins with a rough one in PBEsol, which in a charged cell gives a BRMIX warning, as it starts from neutral atoms. Every run is a single point at a structure that r²SCAN relaxed in our DFT code, in a cell that a learned potential had quenched. A defect's structure is a minimum from a search about one site. It needn't be the lowest there, nor its charge the stable one. The cell has one defect for about 100 O, and a uniform background cancels any charge. Its O are matched to the perfect film's by the least movement, which also names any vacant site, and a distance from the defect is from the nearest of that site and its H. r²SCAN and LAK are meta-GGAs, and HSE06 is a screened hybrid. A quadrupole coupling, as NMR sees it, is C_Q = eQV_zz/h, where V_zz is the largest principal value in size of the electric field gradient at the nucleus, with the atoms at rest and no spin. η is that tensor's asymmetry, from 0 to 1, and near 1 the sign of C_Q means little. Q is 2.85783 for ²H, −25.58 for ¹⁷O, 772 for ¹¹⁵In, 107 for ⁷¹Ga and 122 for ⁶⁷Zn, in mb (Pyykkö, Mol. Phys. 116, 1328, 2018), the last good to 8%. The cores are frozen, so their polarisation is left out. The atoms described are any H, any hydroxyl's O, the nearest metal to any H on metal and, where electrons are trapped, the nearby metal or pair of metals whose spheres gain most s electrons in r²SCAN. Beside an H, those must also match the metals that hold the electrons in our DFT code. If that leaves no O or no metal, the most changed one is added, which is that within 4 Å whose 1s level the defect moves most, up or down. In, Ga and Zn count as bonded to O within 2.65, 2.35 and 2.5 Å, and to H within 2.45, 2.2 and 2.25, and H to O within 1.3. Against PySCF's r²SCAN with all electrons in 11 small molecules, the gradients at In, Ga and Zn were on average 10 to 12% too small with the usual potentials, and 2 to 4% with semicore ones, which free the next s and p shells. With either they were about 4% too small at O, and 3% too large at H. In four cells of amorphous InGaZnO₄, semicore potentials raised In's by 10%, Ga's by 9% and Zn's by 4%. No value here is corrected for that. In five defects' cells with the usual potentials, a cutoff of 600 eV or four k-points moved an element's in r²SCAN by under 1% on average. No larger cell was tried, and no second code has repeated a film. Against seven measured couplings of Zn, Ga and O in crystalline oxides and hydroxides, r²SCAN's median miss was 20%, which misses our bar of 15%, LAK's 20% and HSE06's 18%. r²SCAN's were 20 to 26% too small at three Ga, 43% at the one Zn, and up to 17% too large at three O. With semicore potentials, which we tried afterwards, its median miss was 18%. We found none at In or H, or in a film."], "members": [{"note": "Its form is shallow in r²SCAN, and may ionise in a larger cell.", "r²SCAN": 1.62, "LAK": 1.64, "HSE06": 1.62}, {"member": "cell 1, site 143, O 141 (In2Zn)", "note": "Its form is shallow in r²SCAN, and may ionise in a larger cell.", "r²SCAN": 5.66, "LAK": 5.22, "HSE06": 5.87}, {"note": "Its form is shallow in r²SCAN, and may ionise in a larger cell.", "r²SCAN": 2.2, "LAK": 2.04, "HSE06": 2.29}, {"member": "cell 1, site 98, O 90 (In2Zn2)", "note": "Its form leaves a lasting rearrangement of the film."}, {"note": "Its form relaxes to another structure in HSE06."}, {"note": "Its form leaves a lasting rearrangement of the film. Its form relaxes to another structure in HSE06."}, {"member": "cell 2, site 94, O 98 (Zn3)", "r²SCAN": 5.26, "LAK": 4.93, "HSE06": 5.46}, {"member": "cell 2, site 96, O 92 (InZn2)", "note": "Its form lies over another that a wider search found at its site.", "r²SCAN": 5.47, "LAK": 5.16, "HSE06": 5.71}, {"member": "cell 3, site 136, O 151 (InZn3)", "note": "Its form is shallow in r²SCAN, and may ionise in a larger cell.", "r²SCAN": 2.11, "LAK": 1.92, "HSE06": 2.07}, {"note": "Its form is shallow in r²SCAN, and may ionise in a larger cell.", "r²SCAN": 1.68, "LAK": 1.46, "HSE06": 1.88}, {"member": "cell 3, site 97, O 128 (Zn3)", "r²SCAN": 4.62, "LAK": 4.31, "HSE06": 4.81}, {"member": "cell 4, site 102, O 132 (In2Zn2)", "note": "Its form is shallow in r²SCAN, and may ionise in a larger cell.", "r²SCAN": 2.33, "HSE06": 2.47}, {"member": "cell 4, site 141, O 90 (InZn3)", "r²SCAN": 1.94, "LAK": 1.79, "HSE06": 2.07}, {"r²SCAN": 3.14, "LAK": 2.97, "HSE06": 3.32}, {"member": "cell 4, site 88, O 118 (InZn3)", "r²SCAN": 2.26, "LAK": 2.02, "HSE06": 2.41}, {"member": "cell 5, site 111, O 112 (In2Zn2)", "note": "Its form is shallow in r²SCAN, and may ionise in a larger cell. Its form leaves a lasting rearrangement of the film.", "r²SCAN": 3.6, "LAK": 3.39, "HSE06": 3.82}, {"member": "cell 5, site 127, O 93 (InZn3)", "r²SCAN": 1.41, "LAK": 1.37, "HSE06": 1.44}, {"note": "Its form is shallow in r²SCAN, and may ionise in a larger cell.", "r²SCAN": 2.72, "LAK": 2.67, "HSE06": 2.84}, {"note": "Its form leaves a lasting rearrangement of the film.", "LAK": 2.14, "HSE06": 2.44}, {"member": "cell 6, site 130, O 127 (In2Zn2)", "r²SCAN": 2.21, "LAK": 2.05, "HSE06": 2.22}, {"r²SCAN": 1.22, "LAK": 1.09, "HSE06": 1.4}, {"r²SCAN": 1.7, "LAK": 1.65, "HSE06": 1.88}, {"note": "Its form leaves a lasting rearrangement of the film.", "r²SCAN": 2.38, "LAK": 2.3, "HSE06": 2.54}, {"r²SCAN": 3.92, "LAK": 3.6, "HSE06": 4.13}, {"member": "cell 7, site 140, O 112 (InZn2)", "r²SCAN": 3.84, "LAK": 3.61, "HSE06": 3.94}]}, {"quantity": "the size of ¹⁷O's C_Q at the most changed O within 4 Å at charge +2, in MHz", "methods_and_checks": ["Plane-wave PAW DFT in VASP 6.6.1, with the potentials In_d, Ga_d_GW, Zn, O and H, at 450 eV, in a periodic amorphous cell of about 72 metal atoms, made self-consistent at the one k-point (¼, ¼, ¼). Each run begins with a rough one in PBEsol, which in a charged cell gives a BRMIX warning, as it starts from neutral atoms. Every run is a single point at a structure that r²SCAN relaxed in our DFT code, in a cell that a learned potential had quenched. A defect's structure is a minimum from a search about one site. It needn't be the lowest there, nor its charge the stable one. The cell has one defect for about 100 O, and a uniform background cancels any charge. Its O are matched to the perfect film's by the least movement, which also names any vacant site, and a distance from the defect is from the nearest of that site and its H. r²SCAN and LAK are meta-GGAs, and HSE06 is a screened hybrid. A quadrupole coupling, as NMR sees it, is C_Q = eQV_zz/h, where V_zz is the largest principal value in size of the electric field gradient at the nucleus, with the atoms at rest and no spin. η is that tensor's asymmetry, from 0 to 1, and near 1 the sign of C_Q means little. Q is 2.85783 for ²H, −25.58 for ¹⁷O, 772 for ¹¹⁵In, 107 for ⁷¹Ga and 122 for ⁶⁷Zn, in mb (Pyykkö, Mol. Phys. 116, 1328, 2018), the last good to 8%. The cores are frozen, so their polarisation is left out. The atoms described are any H, any hydroxyl's O, the nearest metal to any H on metal and, where electrons are trapped, the nearby metal or pair of metals whose spheres gain most s electrons in r²SCAN. Beside an H, those must also match the metals that hold the electrons in our DFT code. If that leaves no O or no metal, the most changed one is added, which is that within 4 Å whose 1s level the defect moves most, up or down. In, Ga and Zn count as bonded to O within 2.65, 2.35 and 2.5 Å, and to H within 2.45, 2.2 and 2.25, and H to O within 1.3. Against PySCF's r²SCAN with all electrons in 11 small molecules, the gradients at In, Ga and Zn were on average 10 to 12% too small with the usual potentials, and 2 to 4% with semicore ones, which free the next s and p shells. With either they were about 4% too small at O, and 3% too large at H. In four cells of amorphous InGaZnO₄, semicore potentials raised In's by 10%, Ga's by 9% and Zn's by 4%. No value here is corrected for that. In five defects' cells with the usual potentials, a cutoff of 600 eV or four k-points moved an element's in r²SCAN by under 1% on average. No larger cell was tried, and no second code has repeated a film. Against seven measured couplings of Zn, Ga and O in crystalline oxides and hydroxides, r²SCAN's median miss was 20%, which misses our bar of 15%, LAK's 20% and HSE06's 18%. r²SCAN's were 20 to 26% too small at three Ga, 43% at the one Zn, and up to 17% too large at three O. With semicore potentials, which we tried afterwards, its median miss was 18%. We found none at In or H, or in a film."], "members": [{"r²SCAN": 3.5, "LAK": 3.3, "HSE06": 3.66}, {"member": "cell 1, site 143, O 144 (In3Zn)", "note": "Its form leaves a lasting rearrangement of the film.", "r²SCAN": 1.49, "LAK": 1.46, "HSE06": 1.57}, {"r²SCAN": 3.48, "LAK": 3.28, "HSE06": 3.64}, {"member": "cell 1, site 98, O 107 (In2Zn)", "note": "Its form leaves a lasting rearrangement of the film.", "r²SCAN": 3.08, "LAK": 2.86, "HSE06": 3.27}, {"r²SCAN": 5.5, "LAK": 5.06, "HSE06": 5.77}, {"r²SCAN": 3.27, "LAK": 3.19, "HSE06": 3.29}, {"member": "cell 2, site 94, O 86 (Zn4)", "note": "Its form leaves a lasting rearrangement of the film.", "r²SCAN": 2.52, "LAK": 2.47, "HSE06": 2.54}, {"member": "cell 2, site 96, O 92 (In2Zn2)", "note": "Its form relaxes to another structure in HSE06.", "r²SCAN": 5.27, "LAK": 4.96, "HSE06": 5.52}, {"member": "cell 3, site 136, O 93 (In4)", "r²SCAN": 4.74, "LAK": 4.46, "HSE06": 4.97}, {"LAK": 3.06, "HSE06": 3.39}, {"member": "cell 3, site 80, O 95 (In2Zn2)", "r²SCAN": 1.95, "LAK": 1.89, "HSE06": 1.97}, {"member": "cell 3, site 97, O 126 (InZn3)", "note": "Its form leaves a lasting rearrangement of the film.", "r²SCAN": 3.27, "LAK": 3.06}, {"member": "cell 4, site 102, O 106 (In2Zn2)", "note": "Its form leaves a lasting rearrangement of the film. Its form lies over another that a wider search found at its site.", "r²SCAN": 1.29, "LAK": 1.28, "HSE06": 1.35}, {"member": "cell 4, site 102, from a later search, O 129 (InZn3)", "r²SCAN": 2.32, "LAK": 2.16, "HSE06": 2.47}, {"member": "cell 4, site 141, O 89 (In2Zn2)", "note": "Its form leaves a lasting rearrangement of the film.", "r²SCAN": 3.19, "LAK": 3.04, "HSE06": 3.34}, {"r²SCAN": 5.31, "LAK": 4.95, "HSE06": 5.5}, {"member": "cell 4, site 88, O 122 (In2Zn2)", "note": "Its form lies over another that a wider search found at its site.", "r²SCAN": 3.19, "LAK": 3.0, "HSE06": 3.34}, {"member": "cell 4, site 88, from a later search, O 127 (InZn3)", "r²SCAN": 1.65, "LAK": 1.46, "HSE06": 1.83}, {"member": "cell 5, site 111, O 99 (InZn3)", "note": "Its form leaves a lasting rearrangement of the film.", "r²SCAN": 2.76, "LAK": 2.75, "HSE06": 2.75}, {"member": "cell 5, site 127, O 143 (InZn3)", "note": "Its form leaves a lasting rearrangement of the film.", "r²SCAN": 1.82, "LAK": 1.76, "HSE06": 1.91}, {"member": "cell 5, site 74, O 75 (Zn4)", "note": "Its form leaves a lasting rearrangement of the film.", "r²SCAN": 2.3, "LAK": 2.24}, {"member": "cell 5, site 81, O 149 (In2Zn2)", "note": "Its form leaves a lasting rearrangement of the film.", "r²SCAN": 3.33, "LAK": 3.18, "HSE06": 3.48}, {"note": "Its form leaves a lasting rearrangement of the film. Its form lies over another that a wider search found at its site.", "r²SCAN": 1.87, "LAK": 1.77, "HSE06": 1.94}, {"r²SCAN": 5.54, "LAK": 5.13, "HSE06": 5.85}, {"member": "cell 6, site 130, O 79 (In2Zn)", "LAK": 2.99, "HSE06": 3.44}, {"member": "cell 6, site 135, O 89 (Zn4)", "note": "Its form lies over another that a wider search found at its site.", "r²SCAN": 2.64, "LAK": 2.54, "HSE06": 2.72}, {"note": "Its form lies over another that a wider search found at its site.", "r²SCAN": 2.67, "LAK": 2.66, "HSE06": 2.8}, {"r²SCAN": 4.15, "LAK": 3.96, "HSE06": 4.25}, {"member": "cell 7, site 140, O 73 (InZn3)", "note": "Its form leaves a lasting rearrangement of the film.", "r²SCAN": 3.37, "LAK": 3.21, "HSE06": 3.56}, {"member": "cell 7, site 91, O 130 (InZn3)", "note": "Its form leaves a lasting rearrangement of the film.", "r²SCAN": 2.89, "LAK": 2.8, "HSE06": 2.96}]}, {"quantity": "the size of ⁶⁷Zn's C_Q at a metal with a share of the trapped electrons at charge 0, in MHz", "methods_and_checks": ["Plane-wave PAW DFT in VASP 6.6.1, with the potentials In_d, Ga_d_GW, Zn, O and H, at 450 eV, in a periodic amorphous cell of about 72 metal atoms, made self-consistent at the one k-point (¼, ¼, ¼). Each run begins with a rough one in PBEsol, which in a charged cell gives a BRMIX warning, as it starts from neutral atoms. Every run is a single point at a structure that r²SCAN relaxed in our DFT code, in a cell that a learned potential had quenched. A defect's structure is a minimum from a search about one site. It needn't be the lowest there, nor its charge the stable one. The cell has one defect for about 100 O, and a uniform background cancels any charge. Its O are matched to the perfect film's by the least movement, which also names any vacant site, and a distance from the defect is from the nearest of that site and its H. r²SCAN and LAK are meta-GGAs, and HSE06 is a screened hybrid. A quadrupole coupling, as NMR sees it, is C_Q = eQV_zz/h, where V_zz is the largest principal value in size of the electric field gradient at the nucleus, with the atoms at rest and no spin. η is that tensor's asymmetry, from 0 to 1, and near 1 the sign of C_Q means little. Q is 2.85783 for ²H, −25.58 for ¹⁷O, 772 for ¹¹⁵In, 107 for ⁷¹Ga and 122 for ⁶⁷Zn, in mb (Pyykkö, Mol. Phys. 116, 1328, 2018), the last good to 8%. The cores are frozen, so their polarisation is left out. The atoms described are any H, any hydroxyl's O, the nearest metal to any H on metal and, where electrons are trapped, the nearby metal or pair of metals whose spheres gain most s electrons in r²SCAN. Beside an H, those must also match the metals that hold the electrons in our DFT code. If that leaves no O or no metal, the most changed one is added, which is that within 4 Å whose 1s level the defect moves most, up or down. In, Ga and Zn count as bonded to O within 2.65, 2.35 and 2.5 Å, and to H within 2.45, 2.2 and 2.25, and H to O within 1.3. Against PySCF's r²SCAN with all electrons in 11 small molecules, the gradients at In, Ga and Zn were on average 10 to 12% too small with the usual potentials, and 2 to 4% with semicore ones, which free the next s and p shells. With either they were about 4% too small at O, and 3% too large at H. In four cells of amorphous InGaZnO₄, semicore potentials raised In's by 10%, Ga's by 9% and Zn's by 4%. No value here is corrected for that. In five defects' cells with the usual potentials, a cutoff of 600 eV or four k-points moved an element's in r²SCAN by under 1% on average. No larger cell was tried, and no second code has repeated a film. Against seven measured couplings of Zn, Ga and O in crystalline oxides and hydroxides, r²SCAN's median miss was 20%, which misses our bar of 15%, LAK's 20% and HSE06's 18%. r²SCAN's were 20 to 26% too small at three Ga, 43% at the one Zn, and up to 17% too large at three O. With semicore potentials, which we tried afterwards, its median miss was 18%. We found none at In or H, or in a film."], "members": [{"member": "cell 1, site 143, Zn 29 (3 O)", "note": "Its form is shallow in r²SCAN, and may ionise in a larger cell.", "r²SCAN": 26.9, "LAK": 26.8, "HSE06": 27.9}, {"note": "Its form relaxes to another structure in HSE06.", "r²SCAN": 18.4, "LAK": 17.8, "HSE06": 18.0}, {"note": "Its form is shallow in r²SCAN, and may ionise in a larger cell.", "r²SCAN": 13.9, "LAK": 13.5}, {"member": "cell 3, site 80, Zn 32 (3 O)", "r²SCAN": 10.5, "LAK": 10.9, "HSE06": 11.2}, {"member": "cell 4, site 102, Zn 40 (2 O)", "note": "Its form is shallow in r²SCAN, and may ionise in a larger cell.", "r²SCAN": 41.0, "LAK": 42.3, "HSE06": 42.5}, {"member": "cell 4, site 102, Zn 53 (3 O)", "note": "Its form is shallow in r²SCAN, and may ionise in a larger cell.", "r²SCAN": 12.5, "LAK": 12.3, "HSE06": 12.7}, {"member": "cell 4, site 141, Zn 45 (3 O)", "r²SCAN": 30.7, "LAK": 31.3, "HSE06": 31.5}, {"member": "cell 4, site 141, Zn 54 (3 O)", "r²SCAN": 10.0, "LAK": 10.0, "HSE06": 10.2}, {"member": "cell 5, site 111, Zn 40 (2 O)", "note": "Its form is shallow in r²SCAN, and may ionise in a larger cell. Its form leaves a lasting rearrangement of the film.", "r²SCAN": 38.7, "LAK": 39.6, "HSE06": 39.9}, {"member": "cell 5, site 111, Zn 41 (3 O)", "note": "Its form is shallow in r²SCAN, and may ionise in a larger cell. Its form leaves a lasting rearrangement of the film.", "r²SCAN": 21.2, "LAK": 21.7, "HSE06": 21.5}, {"member": "cell 5, site 127, Zn 28 (3 O)", "r²SCAN": 16.9, "LAK": 16.8, "HSE06": 17.1}, {"member": "cell 5, site 127, Zn 69 (3 O)", "r²SCAN": 6.2, "LAK": 5.9, "HSE06": 5.8}, {"member": "cell 5, site 74, Zn 45 (3 O)", "note": "Its form is shallow in r²SCAN, and may ionise in a larger cell.", "r²SCAN": 12.8, "LAK": 13.8, "HSE06": 14.1}, {"member": "cell 6, site 130, Zn 49 (3 O)", "r²SCAN": 16.5, "HSE06": 17.3}, {"member": "cell 6, site 130, Zn 63 (3 O)", "r²SCAN": 21.0, "LAK": 22.0, "HSE06": 22.5}, {"r²SCAN": 11.8, "LAK": 11.9, "HSE06": 12.1}, {"note": "Its form leaves a lasting rearrangement of the film.", "r²SCAN": 13.0, "LAK": 14.3, "HSE06": 14.3}, {"r²SCAN": 43.8, "LAK": 44.7, "HSE06": 44.8}, {"member": "cell 7, site 140, Zn 60 (3 O)", "r²SCAN": 32.3, "LAK": 33.6, "HSE06": 33.5}, {"member": "cell 7, site 140, Zn 66 (3 O)", "r²SCAN": 15.1, "LAK": 15.4, "HSE06": 15.5}]}, {"quantity": "the size of ⁶⁷Zn's C_Q at the most changed metal within 4 Å at charge +2, in MHz", "methods_and_checks": ["Plane-wave PAW DFT in VASP 6.6.1, with the potentials In_d, Ga_d_GW, Zn, O and H, at 450 eV, in a periodic amorphous cell of about 72 metal atoms, made self-consistent at the one k-point (¼, ¼, ¼). Each run begins with a rough one in PBEsol, which in a charged cell gives a BRMIX warning, as it starts from neutral atoms. Every run is a single point at a structure that r²SCAN relaxed in our DFT code, in a cell that a learned potential had quenched. A defect's structure is a minimum from a search about one site. It needn't be the lowest there, nor its charge the stable one. The cell has one defect for about 100 O, and a uniform background cancels any charge. Its O are matched to the perfect film's by the least movement, which also names any vacant site, and a distance from the defect is from the nearest of that site and its H. r²SCAN and LAK are meta-GGAs, and HSE06 is a screened hybrid. A quadrupole coupling, as NMR sees it, is C_Q = eQV_zz/h, where V_zz is the largest principal value in size of the electric field gradient at the nucleus, with the atoms at rest and no spin. η is that tensor's asymmetry, from 0 to 1, and near 1 the sign of C_Q means little. Q is 2.85783 for ²H, −25.58 for ¹⁷O, 772 for ¹¹⁵In, 107 for ⁷¹Ga and 122 for ⁶⁷Zn, in mb (Pyykkö, Mol. Phys. 116, 1328, 2018), the last good to 8%. The cores are frozen, so their polarisation is left out. The atoms described are any H, any hydroxyl's O, the nearest metal to any H on metal and, where electrons are trapped, the nearby metal or pair of metals whose spheres gain most s electrons in r²SCAN. Beside an H, those must also match the metals that hold the electrons in our DFT code. If that leaves no O or no metal, the most changed one is added, which is that within 4 Å whose 1s level the defect moves most, up or down. In, Ga and Zn count as bonded to O within 2.65, 2.35 and 2.5 Å, and to H within 2.45, 2.2 and 2.25, and H to O within 1.3. Against PySCF's r²SCAN with all electrons in 11 small molecules, the gradients at In, Ga and Zn were on average 10 to 12% too small with the usual potentials, and 2 to 4% with semicore ones, which free the next s and p shells. With either they were about 4% too small at O, and 3% too large at H. In four cells of amorphous InGaZnO₄, semicore potentials raised In's by 10%, Ga's by 9% and Zn's by 4%. No value here is corrected for that. In five defects' cells with the usual potentials, a cutoff of 600 eV or four k-points moved an element's in r²SCAN by under 1% on average. No larger cell was tried, and no second code has repeated a film. Against seven measured couplings of Zn, Ga and O in crystalline oxides and hydroxides, r²SCAN's median miss was 20%, which misses our bar of 15%, LAK's 20% and HSE06's 18%. r²SCAN's were 20 to 26% too small at three Ga, 43% at the one Zn, and up to 17% too large at three O. With semicore potentials, which we tried afterwards, its median miss was 18%. We found none at In or H, or in a film."], "members": [{"member": "cell 1, site 143, Zn 29 (3 O)", "note": "Its form leaves a lasting rearrangement of the film.", "r²SCAN": 53.5, "LAK": 54.4, "HSE06": 54.5}, {"r²SCAN": 55.5, "LAK": 56.4, "HSE06": 56.2}, {"r²SCAN": 55.3, "LAK": 56.4, "HSE06": 55.7}, {"member": "cell 2, site 94, Zn 28 (3 O)", "note": "Its form leaves a lasting rearrangement of the film.", "r²SCAN": 48.1, "LAK": 48.9, "HSE06": 48.7}, {"member": "cell 3, site 136, Zn 36 (3 O)", "r²SCAN": 49.6, "LAK": 50.6, "HSE06": 50.2}, {"r²SCAN": 44.2, "LAK": 45.0, "HSE06": 44.8}, {"member": "cell 4, site 102, Zn 40 (4 O)", "note": "Its form leaves a lasting rearrangement of the film. Its form lies over another that a wider search found at its site.", "r²SCAN": 21.9, "LAK": 22.4, "HSE06": 22.3}, {"member": "cell 4, site 102, from a later search, Zn 40 (4 O)", "r²SCAN": 32.0, "LAK": 32.7, "HSE06": 32.4}, {"member": "cell 4, site 141, Zn 54 (3 O)", "note": "Its form leaves a lasting rearrangement of the film.", "r²SCAN": 46.7, "LAK": 47.6, "HSE06": 47.1}, {"r²SCAN": 54.3, "LAK": 55.3, "HSE06": 54.2}, {"member": "cell 4, site 88, Zn 30 (3 O)", "note": "Its form lies over another that a wider search found at its site.", "r²SCAN": 50.0, "LAK": 51.0, "HSE06": 51.3}, {"member": "cell 4, site 88, from a later search, Zn 61 (4 O)", "r²SCAN": 22.2, "LAK": 22.8, "HSE06": 22.5}, {"member": "cell 5, site 111, Zn 50 (4 O)", "note": "Its form leaves a lasting rearrangement of the film.", "r²SCAN": 33.9, "LAK": 34.2, "HSE06": 35.4}, {"member": "cell 5, site 127, Zn 69 (3 O)", "note": "Its form leaves a lasting rearrangement of the film.", "r²SCAN": 53.7, "LAK": 54.7, "HSE06": 54.5}, {"member": "cell 5, site 74, Zn 31 (4 O)", "note": "Its form leaves a lasting rearrangement of the film.", "r²SCAN": 11.9, "LAK": 12.1, "HSE06": 12.1}, {"member": "cell 5, site 81, Zn 65 (3 O)", "note": "Its form leaves a lasting rearrangement of the film.", "r²SCAN": 48.5, "LAK": 49.4, "HSE06": 49.1}, {"note": "Its form leaves a lasting rearrangement of the film. Its form lies over another that a wider search found at its site.", "r²SCAN": 51.7, "LAK": 52.6, "HSE06": 52.6}, {"r²SCAN": 50.1, "LAK": 51.0, "HSE06": 51.1}, {"member": "cell 6, site 130, Zn 63 (3 O)", "r²SCAN": 43.7, "LAK": 44.0, "HSE06": 45.2}, {"member": "cell 6, site 135, Zn 52 (3 O)", "note": "Its form lies over another that a wider search found at its site.", "r²SCAN": 55.2, "LAK": 56.0, "HSE06": 56.1}, {"r²SCAN": 50.8, "LAK": 51.5, "HSE06": 52.2}, {"member": "cell 7, site 91, Zn 31 (3 O)", "note": "Its form leaves a lasting rearrangement of the film.", "r²SCAN": 53.5, "LAK": 54.5, "HSE06": 53.9}], "agreement": {"margin": 0.2, "all methods": {"on_each_member's_sign": {"agree": 22, "disagree": 0}, "on_each_pair's_order": {"agree": 220, "disagree": 4, "too_close_to_tell": 7}}, "LAK against r²SCAN": {"on_each_member's_sign": {"agree": 22, "disagree": 0}, "on_each_pair's_order": {"agree": 225, "disagree": 0, "too_close_to_tell": 6}, "mean_difference": 0.782, "mean_absolute_difference_as_percent_of_the_mean_size": 1.7, "mean_absolute_difference_in_changes_between_members_as_percent_of_their_mean_size": 2.2}, "HSE06 against r²SCAN": {"on_each_member's_sign": {"agree": 22, "disagree": 0}, "on_each_pair's_order": {"agree": 220, "disagree": 3, "too_close_to_tell": 8}, "mean_difference": 0.718, "mean_absolute_difference_as_percent_of_the_mean_size": 1.6, "mean_absolute_difference_in_changes_between_members_as_percent_of_their_mean_size": 3.9}}}, {"quantity": "the size of ⁶⁷Zn's C_Q at a metal that gains s electrons but holds little of the trapped ones at charge 0, in MHz", "methods_and_checks": ["Plane-wave PAW DFT in VASP 6.6.1, with the potentials In_d, Ga_d_GW, Zn, O and H, at 450 eV, in a periodic amorphous cell of about 72 metal atoms, made self-consistent at the one k-point (¼, ¼, ¼). Each run begins with a rough one in PBEsol, which in a charged cell gives a BRMIX warning, as it starts from neutral atoms. Every run is a single point at a structure that r²SCAN relaxed in our DFT code, in a cell that a learned potential had quenched. A defect's structure is a minimum from a search about one site. It needn't be the lowest there, nor its charge the stable one. The cell has one defect for about 100 O, and a uniform background cancels any charge. Its O are matched to the perfect film's by the least movement, which also names any vacant site, and a distance from the defect is from the nearest of that site and its H. r²SCAN and LAK are meta-GGAs, and HSE06 is a screened hybrid. A quadrupole coupling, as NMR sees it, is C_Q = eQV_zz/h, where V_zz is the largest principal value in size of the electric field gradient at the nucleus, with the atoms at rest and no spin. η is that tensor's asymmetry, from 0 to 1, and near 1 the sign of C_Q means little. Q is 2.85783 for ²H, −25.58 for ¹⁷O, 772 for ¹¹⁵In, 107 for ⁷¹Ga and 122 for ⁶⁷Zn, in mb (Pyykkö, Mol. Phys. 116, 1328, 2018), the last good to 8%. The cores are frozen, so their polarisation is left out. The atoms described are any H, any hydroxyl's O, the nearest metal to any H on metal and, where electrons are trapped, the nearby metal or pair of metals whose spheres gain most s electrons in r²SCAN. Beside an H, those must also match the metals that hold the electrons in our DFT code. If that leaves no O or no metal, the most changed one is added, which is that within 4 Å whose 1s level the defect moves most, up or down. In, Ga and Zn count as bonded to O within 2.65, 2.35 and 2.5 Å, and to H within 2.45, 2.2 and 2.25, and H to O within 1.3. Against PySCF's r²SCAN with all electrons in 11 small molecules, the gradients at In, Ga and Zn were on average 10 to 12% too small with the usual potentials, and 2 to 4% with semicore ones, which free the next s and p shells. With either they were about 4% too small at O, and 3% too large at H. In four cells of amorphous InGaZnO₄, semicore potentials raised In's by 10%, Ga's by 9% and Zn's by 4%. No value here is corrected for that. In five defects' cells with the usual potentials, a cutoff of 600 eV or four k-points moved an element's in r²SCAN by under 1% on average. No larger cell was tried, and no second code has repeated a film. Against seven measured couplings of Zn, Ga and O in crystalline oxides and hydroxides, r²SCAN's median miss was 20%, which misses our bar of 15%, LAK's 20% and HSE06's 18%. r²SCAN's were 20 to 26% too small at three Ga, 43% at the one Zn, and up to 17% too large at three O. With semicore potentials, which we tried afterwards, its median miss was 18%. We found none at In or H, or in a film."], "members": [{"member": "cell 2, site 94, Zn 26 (3 O)", "r²SCAN": 54.8, "LAK": 55.8, "HSE06": 55.4}, {"member": "cell 3, site 97, Zn 28 (4 O)", "r²SCAN": 32.6, "LAK": 33.1, "HSE06": 33.3}, {"note": "Its form leaves a lasting rearrangement of the film.", "r²SCAN": 51.4, "LAK": 52.1, "HSE06": 51.8}], "agreement": {"margin": 0.2, "all methods": {"on_each_member's_sign": {"agree": 3, "disagree": 0}, "on_each_pair's_order": {"agree": 3, "disagree": 0}}, "LAK against r²SCAN": {"on_each_member's_sign": {"agree": 3, "disagree": 0}, "on_each_pair's_order": {"agree": 3, "disagree": 0}, "mean_difference": 0.733, "mean_absolute_difference_as_percent_of_the_mean_size": 1.6, "mean_absolute_difference_in_changes_between_members_as_percent_of_their_mean_size": 2.3}, "HSE06 against r²SCAN": {"on_each_member's_sign": {"agree": 3, "disagree": 0}, "on_each_pair's_order": {"agree": 3, "disagree": 0}, "mean_difference": 0.567, "mean_absolute_difference_as_percent_of_the_mean_size": 1.2, "mean_absolute_difference_in_changes_between_members_as_percent_of_their_mean_size": 1.4}}}]}